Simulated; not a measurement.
{"formula": "Cs6OS2", "space_group": "P2_1/c", "property": "spin–orbit splittings at the band edges", "method": {"name": "r²SCAN with spin–orbit coupling", "program": "dft", "known_error": "In our tests on 11 semiconductors with no atom heavier than tellurium, r²SCAN's split-off energies were typically 5% under the measured ones (in Carrier and Wei, arXiv:cond-mat/0403409), while its gaps are usually too narrow, and its spin splittings have had only one test against measurement (Sakano et al., arXiv:1205.3005)."}, "notes": ["The bands, and so the gap, were made self-consistent with spin–orbit coupling, with no atom moved.", "The crystal has an inversion, which with time reversal keeps every level twofold, so no band's spins are split.", "Coordinates of k are in the reciprocal axes of the conventional cell.", "The remaining notes are on the crystal's structure and ground state.", "The gap in r²SCAN+rVV10 is typically 20 to 30% too narrow, by our tests."], "caution": "The crystal's structure or ground state is in some doubt; see the notes after the results.", "structure": {"cell": {"a": 7.678, "b": 7.801, "c": 13.308, "beta": 125.03}, "sites": [["Cs", "4e", 0.1837, 0.0077, 0.2471], ["Cs", "4e", 0.2348, 0.7103, 0.032], ["Cs", "4e", 0.3256, 0.2031, 0.0364], ["O", "2a", 0, 0, 0], ["S", "4e", 0.2611, 0.0468, 0.7505]], "relaxed_in": "r²SCAN+rVV10", "starting_structure": "a calculated one from the Alexandria database"}, "values": {"r²SCAN_gap_without_the_coupling_eV": 2.53, "r²SCAN_gap_with_the_coupling_eV": 2.53, "valence_top_at": "near k = (0, 0.17, 0)", "conduction_bottom_at": "Γ", "valence_spin_splitting_meV": 0, "valence_spin_splitting_coefficient_α_eV_Å": 0, "conduction_spin_splitting_meV": 0, "conduction_spin_splitting_coefficient_α_eV_Å": 0}, "ground_state": {"method": "r²SCAN+rVV10", "program": "dft", "energy_above_hull_meV_per_atom": 6, "magnetic_order": "none"}, "notes_on_the_results": {"notes": ["Without the coupling, neither edge is a threefold level that lies clear of the other bands, so no split-off energy is given.", "The remaining notes are on the crystal's structure and ground state.", "The crystal's relaxation moved far from the starting structure."]}, "run_times": {"this_property": ["r²SCAN single point (18 atoms, 18 k-points): 13 s on 4 vCPUs (Intel Xeon).", "r²SCAN single point (18 atoms, 75 k-points): 6 s on 16 vCPUs (AMD EPYC).", "r²SCAN single point with band energies, 2 runs (18 atoms, 18 k-points): 5 s (bands at 14 k-points) and 22 s (bands at 69 k-points) on 16 vCPUs.", "r²SCAN single point with band energies (18 atoms, 18 k-points, bands at 8 k-points): 23 s on 4 vCPUs (Intel Xeon).", "r²SCAN+SOC single point with band energies (18 atoms, 18 k-points, with a search for the band edges over many further k-points): 34 s on 16 vCPUs (Intel Xeon).", "Together these used 20 vCPU-minutes."]}}